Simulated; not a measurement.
{"formula": "Y2Mg3Ni2", "space_group": "C2/m", "property": "orbital make-up of the electronic states", "method": {"name": "r²SCAN, with Löwdin's projections of the states", "program": "our DFT code", "known_error": "In our tests on 61 crystals, our DFT code and VASP agreed within 0.05 eV on a centre and 1 point on a share nine times in ten, but another choice of orbitals often changes a share by 10 to 60% of itself, and typically moves a centre by 0.1 eV, or by 0.3 for an early metal's d and 0.7 for a metal's p."}, "notes": ["Our DFT code projects the states on free atoms' orbitals, made orthogonal by Löwdin's method, and our own script averages over energy, so counts and shares are approximate.", "A shell's centre is the mean energy of the middle 80% of its filled states, over all its element's atoms, and its marks are the means around their 10% and 90% points. Its count includes its share of the bonds, so a formally empty shell has one too.", "Energies are from the Fermi level, and states are counted down to −12 eV, or −17 for Y 4d. A shell may have gaps between its marks, so its centre is a mean and needn't be a level. Weight in a distant band can pull a mark far out, and the centre too.", "Densities of states are of both spins, and are converged to about 5%, except beside narrow peaks and in dips. Those at the Fermi level are averaged over about 0.1 eV, so beside a steep edge they take in its tail.", "The rest of the states lies in shells that aren't named, such as most elements' outer s, or in no orbital, as between the atoms. Most metals' empty p shells aren't projected on, so their neighbours' counts and shares take in part of that weight.", "The d shell of Y is wide enough to take in part of the neighbours' states, so its weight in the filled states and at the Fermi level can be too high."], "caution": "The crystal's structure or ground state is in some doubt; see the notes after the results.", "structure": {"cell": {"a": 10.213, "b": 3.882, "c": 7.429, "beta": 97.22}, "sites": [["Y", "4i", 0.376, 0, 0.6347], ["Mg", "2a", 0, 0, 0], ["Mg", "4i", 0.3155, 0, 0.1466], ["Ni", "4i", 0.0809, 0, 0.6372]], "relaxed_in": "r²SCAN", "starting_structure": "a calculated one from the Alexandria database"}, "values": {"filled_shells": {"Y 4d": {"electrons_per_atom": 2.4, "centre_eV": -1.84, "lower_mark_eV": -3.6, "upper_mark_eV": -0.2}, "Ni 3d": {"electrons_per_atom": 9.0, "centre_eV": -1.79, "lower_mark_eV": -2.5, "upper_mark_eV": -1.0}}, "states_at_the_fermi_level_per_eV_per_atom": 0.61, "mean_states_per_eV_per_atom_in_ranges_from_the_fermi_level": {"−1.5 to 0 eV": 0.96, "−0.3 to 0 eV": 0.73, "0 to 0.3 eV": 0.61, "0 to 1.5 eV": 0.69}, "shares_at_the_fermi_level_percent": {"Y 4d": 44, "Ni 3d": 20, "the rest": 36}, "states_at_the_fermi_level_per_eV_per_atom_of_its_element": {"Y 4d": 0.94, "Ni 3d": 0.42}}, "ground_state": {"method": "r²SCAN", "program": "our DFT code", "energy_above_hull_meV_per_atom": 19, "magnetic_order": "none"}, "notes_on_the_results": {"notes": ["Within 1.5 eV of the Fermi level the density of states, per eV and atom and averaged over about 0.1 eV, is highest (2.16) at −1.30 eV. It stays above half of that from −2.58 to −1.12 eV, which reaches beyond those 1.5 eV. Within 1.5 eV of the Fermi level it is lowest (0.53) at −0.95 eV.", "The remaining notes are on the crystal's structure and ground state.", "Another structure of this formula, one built by analogy with a form of Tb₂Mg₃Ni₂, in space group Cmmm, lies 19 meV per atom below the crystal."]}, "run_times": {"this_property": ["Our DFT code, r²SCAN single point with density of states (7 atoms, 500 k-points, 2,916-point k-mesh for the density of states): 32 s on 16 vCPUs (AMD EPYC)."]}}